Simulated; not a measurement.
{"formula": "LaNi6Ga6", "space_group": "Immm", "property": "electric field gradients and quadrupole couplings", "method": {"name": "r²SCAN", "program": "our DFT code", "known_error": "In our tests on 74 crystals, 83 quadrupole couplings of various elements lay typically 10% from the measured ones, and within 25% four times in five, though small ones can be far off."}, "notes": ["The gradients are for atoms at rest. Vzz is the tensor's principal value of largest size. A coupling is the size of eQVzz/h, for the isotope's tabulated quadrupole moment Q (Stone, IAEA, INDC(NDS)-0833, 2021). A site's number counts its element's sites in the structure's order."], "caution": "Some of these results are doubtful; see the notes after them.", "values": {"sites": {"La": {"Vzz_1e21_V_per_m2": -8.63, "asymmetry": 0.56, "isotope": "139La", "quadrupole_coupling_size_MHz": 43.0, "highest_NQR_line_MHz": 8.91}, "Ni1": {"Vzz_1e21_V_per_m2": -1.3, "asymmetry": 0.24, "isotope": "61Ni", "quadrupole_coupling_size_MHz": 5.1, "highest_NQR_line_MHz": 2.57}, "Ni2": {"Vzz_1e21_V_per_m2": 1.16, "asymmetry": 0.37, "isotope": "61Ni", "quadrupole_coupling_size_MHz": 4.56, "highest_NQR_line_MHz": 2.33}, "Ga1": {"Vzz_1e21_V_per_m2": -4.68, "asymmetry": 0.41, "Vzz_axis": "along b (towards a neighbouring Ga)", "isotope": "69Ga", "quadrupole_coupling_size_MHz": 19.4, "highest_NQR_line_MHz": 9.95}, "Ga2": {"Vzz_1e21_V_per_m2": 8.46, "asymmetry": 0.91, "Vzz_axis": "along a", "isotope": "69Ga", "quadrupole_coupling_size_MHz": 35.0, "highest_NQR_line_MHz": 19.8}, "Ga3": {"Vzz_1e21_V_per_m2": -9.53, "asymmetry": 0.76, "Vzz_axis": "along b", "isotope": "69Ga", "quadrupole_coupling_size_MHz": 39.4, "highest_NQR_line_MHz": 21.5}}}, "structure": {"cell": {"a": 4.991, "b": 8.338, "c": 8.682}, "sites": [["La", "2a", 0, 0, 0], ["Ni", "4h", 0, 0.2595, 0.5], ["Ni", "8k", 0.25, 0.25, 0.25], ["Ga", "4g", 0, 0.3468, 0], ["Ga", "4i", 0, 0, 0.3496], ["Ga", "4j", 0.5, 0, 0.1983]], "relaxed_in": "r²SCAN", "starting_structure": "a calculated one from the Alexandria database"}, "ground_state": {"method": "r²SCAN", "program": "our DFT code", "energy_above_hull_meV_per_atom": 64, "magnetic_order": "none"}, "notes_on_the_results": {"notes": ["By Löwdin's projections, Ga1's p orbital along the axis of Vzz holds 0.80 electrons, and the two across it 0.75 each on average; Ga2's p orbital along the axis of Vzz holds 0.62 electrons, and the two across it 0.84 each on average; Ga3's p orbital along the axis of Vzz holds 0.96 electrons, and the two across it 0.70 each on average. These counts move charge from anions to cations, so they compare only between sites with like neighbours, and to about 0.03 electron. In our tests such counts followed large changes of a gradient, but not always those of about 10%.", "The gradient at Ni1 and Ni2 is less sure than the known error says. In our repeats of gradients over 0.3 × 10²¹ V/m² that passed our other checks, our DFT code's and VASP's sizes differed by over a quarter at 17 of 48 sites of Ni and 12 of 44 of Ir, against 4% of all others.", "At La, Ni1 and Ni2, a coarser mesh of k-points may change the gradient by up to a quarter, or by 0.04 × 10²¹ V/m² where it is small.", "Where the asymmetry is near 1, Vzz's sign and axis say little."]}, "run_times": {"this_property": ["Our DFT code, r²SCAN single point with electric field gradients, 2 runs (13 atoms): 14 s (500 k-points) and 24 s (1,215 k-points) on 16 vCPUs (AMD EPYC).", "Our DFT code, r²SCAN single point (13 atoms, 500 k-points): 20 s on 16 vCPUs (AMD EPYC).", "Together these used 15 vCPU-minutes."]}}